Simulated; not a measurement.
{"formula": "NaGdO2", "space_group": "I4_1/amd", "property": "refractive index and optical absorption", "method": {"name": "r²SCAN by independent particles, moved to HSE06's gap, without excitons, local fields, phonons or spin–orbit coupling", "program": "dft", "known_error": "We have no test on magnets, and in our tests on 54 other crystals with direct gaps over 1.2 eV, it missed the refractive index measured below the gap by 3% on average."}, "notes": ["In a magnet one shift for all transitions is crude, and those within an ion's own shell, which colour many such crystals, are missing. r²SCAN misplaces the f levels of Gd, so the transitions from or to them are unreliable.", "The remaining notes are on the crystal's structure and ground state.", "The gap in r²SCAN is typically 20 to 30% too narrow, by our tests.", "r²SCAN can choose the wrong magnetic order, or give one to a crystal that really has none."], "structure": {"origin_choice": 2, "cell": {"a": 4.652, "c": 10.472}, "sites": [["Na", "4a", 0, 0.75, 0.125], ["Gd", "4b", 0, 0.25, 0.375], ["O", "8e", 0, 0.25, 0.153]], "relaxed_in": "r²SCAN", "starting_structure": "a measured one from the Crystallography Open Database"}, "values": {"refractive_index_at_long_wavelengths": 1.87, "electronic_permittivity": 3.51, "refractive_index_at_589_nm": 1.91, "refractive_index_at_589_nm_by_polarisation": {"across c": 1.89, "along c": 1.93}, "birefringence_at_long_wavelengths": 0.032, "birefringence_at_589_nm": 0.034, "abbe_number": 37, "onset_of_direct_absorption_at_1_per_μm_eV": 5.52, "onset_above_band_gap_eV": 0.11, "onset_of_direct_absorption_at_10_per_μm_eV": 6.02, "direct_absorption_at_589_nm_per_μm": 0, "efficiency_of_an_ideal_solar_cell_0.5_μm_thick_by_direct_absorption_percent": 0.0}, "ground_state": {"method": "r²SCAN", "program": "dft", "energy_above_hull_meV_per_atom": 0, "magnetic_order": "antiferromagnetic"}, "notes_on_the_results": {"notes": ["Every transition is moved up by 1.02 eV, which makes the least direct gap 5.44 eV, as in HSE06. The band gap in HSE06 is 5.41 eV, and without phonons nothing is absorbed between the two.", "The transition across r²SCAN's least direct gap, at Γ, is allowed: its Kane energy 2|p|²/m is 1.99 eV, as a mean over polarisations (3.0 across c and 0.00 along c). That is summed over the 2 transitions within about 0.03 eV of the lowest.", "Some polarisation reaches 1 per μm at 5.48 eV, and at 5.61 eV all of them do, a spread of 0.13 eV. By axis, it is first reached at 5.48 eV across c and 5.61 eV along c.", "Up to 12 eV, the mean ε₂, smoothed, has peaks of 3.6 at 6.7 eV, 4.7 at 8.1 eV and 4.2 at 10.1 eV.", "The onsets share the error of HSE06's gap. In our tests on crystals other than halides to which it gave 4 to 6 eV, HSE06 missed 14 measured band gaps by 0.4 eV on average, nearly always too narrow, and 28 edges of absorption by as much, either way."]}, "run_times": {"this_property": ["HSE06 single point with band energies (8 atoms, 75 k-points, bands at 8 k-points, spin-polarised): 28 s on 16 vCPUs (AMD EPYC).", "r²SCAN single point with independent-particle optics, 2 runs (8 atoms, 400 k-points, spin-polarised): 65 s (1 k-point for the optics, 39 empty bands) and 4.7 min (49 empty bands) on 4 vCPUs (AMD EPYC).", "Together these used 31 vCPU-minutes."]}}